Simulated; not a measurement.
{"material": "amorphous Ti₆₆Hf₁₉Y₁₅ oxide", "nominal_atomic_percent": {"Hf": 6.5, "O": 65.81, "Ti": 22.56, "Y": 5.13}, "how_its_cells_were_made": "The learned potential PET-MAD-S 1.6 cooled 6 melts of about 100 atoms (starting temperature 3000 to 3400 K) at 67 to 75 K/ps, with its pressure corrected to DFT's, to 45% of their starting temperature, and then to 300 K in a few ps. VASP, in r²SCAN+rVV10 without spin, then relaxed each glass's atoms and volume at 0 K. Springs kept the hot anions from pairing. So fast a quench leaves more disorder than a real glass has, and the composition may really crystallise or unmix.", "cell": "Number 2 of 6. One cell's values scatter about the glass's.", "atoms_in_the_cell": {"Hf": 7, "O": 66, "Ti": 23, "Y": 4}, "structure": {"method": "A learned potential's quench, last relaxed in r²SCAN+rVV10 by our DFT code.", "cubic_cell_side_angstrom": 10.466, "positions_angstrom": {"Hf": [[7.8, 3.51, 0.38], [3.99, 10.27, 3.56], [4.88, 4.65, 3.95], [1.99, 3.83, 5.41], [2.83, 4.06, 8.83], [0.51, 0.95, 4.58], [8.16, 10.24, 2.65]], "O": [[5.25, 6.93, 0.88], [7.13, 8.67, 1.75], [10.22, 9.59, 4.63], [3.93, 8.86, 9.95], [2.33, 7.63, 3.84], [4.66, 0.32, 7.88], [7.69, 2.01, 2.1], [5.82, 4.7, 5.78], [0.63, 5.21, 5.53], [5.61, 2.78, 3.61], [6.83, 8.81, 9.65], [10.26, 1.77, 9.14], [6.63, 9.0, 6.45], [4.76, 0.77, 5.39], [10.0, 6.27, 7.75], [8.7, 0.2, 0.49], [9.64, 6.68, 0.69], [8.39, 5.88, 5.16], [3.92, 1.33, 2.04], [3.71, 8.22, 7.19], [2.09, 1.55, 5.9], [9.77, 9.0, 2.07], [9.03, 3.63, 7.11], [1.96, 10.33, 3.61], [3.4, 3.31, 0.17], [6.91, 5.34, 0.16], [5.81, 0.44, 0.37], [1.24, 3.54, 7.43], [3.32, 5.55, 4.98], [8.0, 3.24, 4.45], [5.0, 4.16, 8.95], [8.1, 0.1, 7.92], [1.44, 7.95, 1.53], [4.08, 4.83, 2.03], [10.19, 7.1, 3.81], [4.2, 8.76, 4.94], [7.56, 2.17, 9.31], [4.23, 9.03, 2.06], [5.44, 6.82, 8.59], [6.08, 6.0, 3.34], [9.05, 4.64, 9.65], [6.88, 2.25, 6.53], [6.1, 0.33, 3.22], [8.14, 0.64, 4.67], [9.61, 8.49, 9.27], [7.89, 8.64, 4.11], [3.77, 3.39, 6.72], [9.31, 8.23, 6.61], [9.79, 3.02, 0.97], [1.61, 1.94, 1.17], [1.29, 7.65, 6.23], [9.93, 1.1, 2.7], [1.04, 4.69, 9.67], [10.0, 1.32, 6.47], [5.84, 3.27, 0.89], [7.22, 5.36, 7.63], [1.03, 10.18, 0.15], [1.14, 10.04, 7.77], [0.31, 2.98, 4.17], [3.31, 5.76, 7.61], [1.62, 7.68, 9.12], [3.38, 5.87, 10.16], [2.99, 3.28, 3.73], [1.39, 4.79, 1.85], [2.69, 1.81, 8.57], [8.8, 4.67, 2.2]], "Ti": [[8.29, 9.39, 5.65], [0.88, 1.37, 7.76], [10.25, 4.57, 8.2], [0.44, 8.36, 7.91], [0.09, 8.5, 0.45], [2.62, 3.39, 1.87], [0.02, 1.23, 0.63], [2.96, 7.32, 5.6], [4.95, 9.48, 6.56], [0.76, 8.55, 3.34], [9.21, 3.02, 3.05], [3.73, 1.61, 6.87], [5.05, 4.99, 0.29], [8.35, 1.88, 7.63], [3.5, 7.37, 8.95], [5.73, 1.71, 1.84], [7.4, 0.07, 9.66], [10.07, 6.64, 5.6], [10.38, 4.99, 0.75], [5.61, 8.66, 0.72], [7.67, 4.48, 6.03], [5.29, 5.33, 7.58], [6.64, 1.75, 4.75]], "Y": [[3.25, 6.93, 1.92], [3.24, 0.54, 10.39], [7.94, 6.79, 9.16], [8.0, 6.78, 2.83]]}}, "density": {"method": "The volume that VASP's r²SCAN+rVV10 gave after the learned potential's quench.", "known_error": "It was 4% from the measured density (root mean square) in 45 oxide glasses and dense films.", "g_per_cm3": 5.45}, "thermal_conductivity": {"method": "Calculated by the harmonic theory of Allen and Feldman, in r²SCAN+rVV10 without spin, by our plane-wave PAW DFT code. That relaxed the cell's atoms again at its volume, to 0.003 eV/Å, and found its force constants by perturbation theory, at 500 eV and Γ. They were interpolated to 4×4×4 wavevectors, with the long-ranged forces of the Born charges. A mode's diffusivity sums its couplings to the others by the heat flux, and we gave that sum's delta function a Gaussian's standard deviation of 1.2 meV, which is four spacings of the lower half of the modes. The modes have Bose–Einstein statistics, and the structure is frozen at every temperature. Anharmonicity, the long free paths of sound waves, any electrons' heat and a film's interfaces are left out.", "known_error": "It usually reads low, and it failed its check on films. For about 55 bulk oxide glasses at room temperature, it gave a median 0.8 of the measured value, and 0.65 to 1.1 for eight in ten. About a quarter of those were measured as diffusivities, which we multiplied by our own heat capacities. For 19 oxide and nitride films the median was 0.8 too, but that range was 0.5 to 1.6, and it predicted the changes between one laboratory's films no better than assuming none. In–Zn and In–Ga–Zn oxides read 0.45 to 0.75, and no oxide of Hf or Zr could be checked. Other temperatures are nearly unchecked, and the cold values can be much lower still, as Si₃N₄'s was at 100 K.", "at_300_k_w_per_m_k": 1.07, "along_x_y_and_z_at_300_k_w_per_m_k": [1.1, 1.05, 1.05], "by_temperature_w_per_m_k": {"100 K": 0.471, "150 K": 0.696, "200 K": 0.862, "250 K": 0.981, "300 K": 1.07, "400 K": 1.17, "500 K": 1.23, "600 K": 1.27}}, "dielectric_response": {"method": "Perturbation theory in r²SCAN+rVV10 by our DFT code, on a shifted 2×2×2 mesh, with the ions' part from the harmonic modes at Γ. One soft mode can dominate that part in a cell.", "known_error": "These weren't themselves checked against measurements. In 356 oxide cells both constants were a median 2% above those of a method in VASP, whose static constant erred by about 25% against measured oxides. That one was 1.6 to 1.8 times too high for five of nine films with much La or Zr, and only 0.4 to 0.6 of the four highest measured constants, those of Nb₂O₅, SrTa₂O₆, LaLuO₃ and a bismuth borate.", "electronic_dielectric_constant": 5.24, "static_dielectric_constant": 31.5, "mean_born_charges_e": {"Hf": 5.31, "O": -2.62, "Ti": 5.17, "Y": 4.27}}, "run_times": ["r²SCAN+rVV10 relaxation, perturbation theory with a field and Allen–Feldman sums in our DFT code (100 atoms): 672 s on 16 vCPUs (AMD EPYC)."]}